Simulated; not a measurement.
{"formula": "MnAl2TeO8", "space_group": "Cmmm", "property": "Raman spectrum", "method": {"name": "harmonic modes at Γ, from force constants by displacements in r²SCAN+U, and Raman tensors by perturbation theory in PBEsol, with Placzek's formula for a powder's areas at 532 nm and 300 K, off resonance", "program": "The DFT code, with our own scripts for the modes, their symmetries and their areas", "known_error": "In our tests on 11 magnets with a gap, ten of them with a U, half of 62 measured Raman lines were met within 1.2%, and nine in ten within 3.8%."}, "notes": ["Strongest means of largest area. Widths aren't calculated, and a narrow line may stand taller.", "At third order the DFT code takes a magnet only in a GGA without a U, whose gap is usually far too narrow, and the response may then be several times too large. So the lines' areas, the permittivity and any longitudinal frequency are unsettled, and nothing that rests on them counts as a value.", "Only a few kinds of bond are examined in naming a mode's motion, so it may also stretch others.", "The magnetic order has less symmetry than the atoms, and the modes are averaged over its domains, so any splitting that it causes is left out.", "Scattering by magnons is left out.", "The values leave out spin–orbit coupling.", "The remaining notes are on the crystal's structure and ground state.", "In our tests on oxides, the gap in r²SCAN with a U missed measured ones by 0.5 eV on average, and was about as often too wide as too narrow.", "r²SCAN+U can choose the wrong magnetic order, or give one to a crystal that really has none."], "caution": "Some of these results are doubtful; see the notes after them.", "structure": {"cell": {"a": 6.172, "b": 6.412, "c": 5.829}, "sites": [["Mn", "2a", 0, 0, 0], ["Al", "4l", 0, 0.5, 0.2395], ["Te", "2d", 0, 0, 0.5], ["O", "4g", 0.3037, 0, 0], ["O", "4h", 0.3097, 0, 0.5], ["O", "8n", 0, 0.1951, 0.2498]], "relaxed_in": "r²SCAN+U (U = 1.7 eV on Mn)", "starting_structure": "a calculated one from the Alexandria database"}, "values": {"lines_allowed_by_symmetry": 15, "strongest_line_cm-1": null, "strongest_line_percent_of_area": null, "strongest_line_efficiency_1e-9_per_cm_per_sr": null, "total_efficiency_1e-9_per_cm_per_sr": null, "lines": [{"frequency_cm-1": 164, "symmetry": "B1g", "area_percent_of_strongest": null, "kinetic_energy_and_motion": "O 100%"}, {"frequency_cm-1": 293, "symmetry": "B3g", "area_percent_of_strongest": null, "kinetic_energy_and_motion": "Al 99%; stretches Al–O"}, {"frequency_cm-1": 315, "symmetry": "B2g", "area_percent_of_strongest": null, "kinetic_energy_and_motion": "O 54%, Al 46%"}, {"frequency_cm-1": 336, "symmetry": "B2g", "area_percent_of_strongest": null, "kinetic_energy_and_motion": "O 59%, Al 41%"}, {"frequency_cm-1": 351, "symmetry": "B1g", "area_percent_of_strongest": null, "kinetic_energy_and_motion": "O 100%"}, {"frequency_cm-1": 456, "symmetry": "B1g", "area_percent_of_strongest": null, "kinetic_energy_and_motion": "O 100%"}, {"frequency_cm-1": 480, "symmetry": "B2g", "area_percent_of_strongest": null, "kinetic_energy_and_motion": "O 96%; stretches Al–O"}, {"frequency_cm-1": 509, "symmetry": "Ag", "area_percent_of_strongest": null, "kinetic_energy_and_motion": "Al 77%, O 23%; stretches Al–O"}, {"frequency_cm-1": 531, "symmetry": "B3g", "area_percent_of_strongest": null, "kinetic_energy_and_motion": "O 99%; stretches Mn–O"}, {"frequency_cm-1": 600, "symmetry": "B2g", "area_percent_of_strongest": null, "kinetic_energy_and_motion": "O 91%; stretches Al–O"}, {"frequency_cm-1": 638, "symmetry": "B3g", "area_percent_of_strongest": null, "kinetic_energy_and_motion": "O 100%"}, {"frequency_cm-1": 639, "symmetry": "Ag", "area_percent_of_strongest": null, "kinetic_energy_and_motion": "O 93%; stretches Mn–O"}, {"frequency_cm-1": 721, "symmetry": "Ag", "area_percent_of_strongest": null, "kinetic_energy_and_motion": "O 89%"}, {"frequency_cm-1": 774, "symmetry": "Ag", "area_percent_of_strongest": null, "kinetic_energy_and_motion": "O 96%; stretches Al–O and Mn–O"}, {"frequency_cm-1": 818, "symmetry": "Ag", "area_percent_of_strongest": null, "kinetic_energy_and_motion": "O 100%"}], "optical_modes_by_where_symmetry_allows_them": {"Raman": "5Ag + 3B1g + 4B2g + 3B3g", "infrared": "6B1u + 6B2u + 5B3u", "neither Raman nor infrared": "Au"}, "mean_electronic_permittivity_in_PBEsol": null}, "ground_state": {"method": "r²SCAN+U", "program": "dft", "energy_above_hull_meV_per_atom": 40, "magnetic_order": "antiferromagnetic"}, "notes_on_the_results": {"notes": ["By the unsettled areas, the line of largest area, at 818 cm⁻¹ and of symmetry Ag, has an efficiency of 2364 × 10⁻⁹ per cm and steradian, and 59% of the area of all the lines. Together, they have 3980 × 10⁻⁹ per cm and steradian.", "In the vibration at 818 cm⁻¹, with the largest move of an atom taken as 0.1 Å, the first-order changes of length include +0.03 to +0.06 Å for Al–O (1.85 to 1.96 Å long, and changing most at 1.92), −0.04 to −0.03 Å for Mn–O (1.87 to 1.92 Å long, and changing most at 1.87) and −0.10 to −0.03 Å for Te–O (1.91 to 1.92 Å long).", "For the three strongest lines by the unsettled areas, the sites with at least 15% of the kinetic energy are: O2 (64%) and O3 (23%) in the Ag line at 818 cm⁻¹; O3 (79%) in the Ag line at 721 cm⁻¹; Al (77%) and O3 (20%) in the Ag line at 509 cm⁻¹. An element's sites are numbered in the structure's order.", "With a least direct gap of only 0.83 eV in PBEsol, the Raman strengths are rough, and in our test a gap of 1.2 eV gave ZnO the wrong strongest line. They grow fast as a gap narrows, so any error in the gap shows in them, and a laser of 2.33 eV that is near the real gap, or above it, gives other strengths, by resonance.", "A separate calculation of its harmonic spectrum, by frozen waves, found no imaginary mode at its own wavevectors."]}, "run_times": {"this_property": ["r²SCAN+U finite-difference Γ-point phonons with their ground state (24 atoms, 72 k-points, spin-polarised): 4.2 min on 16 vCPUs (AMD EPYC).", "PBEsol single point (24 atoms, 45 k-points, spin-polarised): 12 s on 4 vCPUs (Intel Xeon).", "PBEsol single point (24 atoms, 175 k-points, spin-polarised): 15 s on 16 vCPUs (Intel Xeon).", "PBEsol DFPT Raman tensors and χ⁽²⁾ with their ground state (24 atoms, 45 k-points, 288-point k-mesh for the field's response in a reduced basis, spin-polarised): 67 min on 16 vCPUs (Intel Xeon).", "PBEsol single point with band energies, 2 runs (24 atoms, 175 k-points, spin-polarised): 17 s (bands at 48 k-points) and 26 s (bands at 173 k-points) on 16 vCPUs (Intel Xeon).", "Together these used 19 vCPU-hours."]}}